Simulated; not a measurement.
{"formula": "FrEuBr3", "space_group": "Cmcm", "property": "magnetic ordering temperature, exchange couplings and magnons", "method": {"name": "r²SCAN+U (U = 5.4 eV on Eu) linear response, with a classical Monte Carlo", "program": "The DFT code and UppASD 6.0.2", "known_error": "It gave 0.5 to 2.9 times the measured one, and came within a quarter for none."}, "notes": ["These values belong to the calculated collinear order, which may well not be the real one, and another order would have others.", "The spins are turned slightly, with all the electrons free to relax, and the energy is mapped on E = −Σ J e·e over pairs of unit vectors, so a positive J favours parallel spins.", "The model leaves out anisotropy, which can hold a collinear order against a small gain.", "The Curie–Weiss temperature is much rougher than an ordering temperature, and can have the wrong sign where couplings compete.", "A coupling's neighbours are the number of such pairs that an atom of its first site has, on average.", "With the same couplings, quantum spins S would have mean-field and Curie–Weiss temperatures (S + 1)/S times as large as these classical ones.", "The model leaves out the spins' dipolar energy, which matters where they order at a few kelvin.", "With a U the couplings and magnons may still be too strong. Classical spins order too low, which can hide that in the temperature.", "The values leave out spin–orbit coupling.", "The remaining notes are on the crystal's structure and ground state.", "Nearly all the compounds of Fr from which the hull is built are copies of like elements' compounds, so a missing competing phase is likelier than usual.", "r²SCAN can make the volume of a compound of divalent Eu 5% too small.", "r²SCAN puts europium's filled 4f states too high, so the real gap may be much wider than r²SCAN's.", "With spin–orbit coupling a gap in r²SCAN+rVV10 is usually too narrow, so it needn't be nearer the real one than the gap without.", "r²SCAN+rVV10 can choose the wrong magnetic order, or give one to a crystal that really has none."], "caution": "Some of these results are doubtful; see the notes after them.", "values": {"curie_temperature_K": null, "mean_field_temperature_K": null, "curie_weiss_temperature_K": -0.58, "model_keeps_the_order": false, "magnon_bandwidth_meV": null, "mean_spins_with_what_they_induce_μB": {"Eu": 7.0}, "chief_couplings": [{"pair": "Eu–Eu", "distance_Å": 4.47, "neighbours": 2, "J_meV": 0.21}, {"pair": "Eu–Eu", "distance_Å": 5.83, "neighbours": 2, "J_meV": -0.29}]}, "structure": {"cell": {"a": 4.467, "b": 14.647, "c": 11.661}, "sites": [["Fr", "4c", 0, 0.252, 0.25], ["Eu", "4a", 0, 0, 0], ["Br", "4c", 0, 0.9545, 0.25], ["Br", "8f", 0, 0.3643, 0.5391]], "relaxed_in": "r²SCAN+rVV10", "starting_structure": "a guess, made by putting other elements into another crystal's structure, with its cell estimated from like compounds, by learned potentials and a fit to DFT's volumes"}, "ground_state": {"method": "r²SCAN+rVV10", "program": "dft", "energy_above_hull_meV_per_atom": 12, "magnetic_order": "ferromagnetic", "kind_of_order_is_decided_in_this_method": false}, "notes_on_the_results": {"notes": ["Europium's couplings are weak, so they can be sensitive to the PAW data, to the U, and to the orbitals on which that acts, which here are orthogonalised pseudo-atomic ones.", "In this calculation it is an insulator.", "All of one atom's couplings add up to: Eu −0.15 meV. The model fades them out between 7 and 14 Å, and each sum is of the faded ones, though the chief couplings are given whole.", "Cooled in UppASD, the model ends in another collinear order, 0.58 meV per spin below this order. In that state the Eu–Eu pairs at 5.83 Å that are parallel in this order have a mean cosine of −1.00, and the Eu–Eu pairs at 9.93 Å that are parallel in this order have a mean cosine of −1.00.", "In a classical Monte Carlo (UppASD) the cooled state orders at 1.9 K, against 3.9 K in mean field. Since that state isn't the collinear order that was calculated, neither of its temperatures is given as a value. Couplings from small turns may not hold so far from the calculated order, so they suggest only that turning some spins would lower it. In one direction its order has next to no stiffness, since its layers or chains are hardly coupled or since couplings cancel, and a lone layer or chain of such spins never quite orders. So the Monte Carlo's figure is only an estimate: the temperature at which the order spreads across the finite sample that was simulated, or across one of its layers. Whether and where the real crystal orders would depend on its anisotropy and on quantum fluctuations, which are left out.", "The response is on a k-mesh of 81 points, with a smearing of 0.05 eV.", "The remaining notes are on the crystal's structure and ground state.", "The magnetic order is undecided, since the lowest states are too close to rank with confidence.", "The gap depends on the order: in r²SCAN+rVV10 and on the same k-points, another state, with opposed spins and no net moment, has a gap that is 0.08 eV wider."]}, "run_times": {"this_property": ["r²SCAN+U single point (10 atoms, 48 k-points, spin-polarised, light settings): 65 s on 4 vCPUs (Intel Xeon).", "r²SCAN+U single point with exchange couplings (10 atoms, 81 k-points, spin-polarised): 9.7 min on 4 vCPUs (Intel Xeon).", "UppASD, classical Heisenberg Monte Carlo temperature scan with the model's ground state (2 spins and 58 couplings per cell, supercells of some thousands of spins): 2.4 min on 2 vCPUs (AMD EPYC).", "Together these used 48 vCPU-minutes."]}}